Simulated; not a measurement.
{"formula": "In2Se", "space_group": "Pnnm", "property": "vacancy", "of": {"defect": "In vacancy", "charge": 0}, "method": {"name": "r²SCAN+rVV10 supercell, relaxed in a fixed cell", "program": "dft", "known_error": "In 25 pure metals the vacancy's energy was 0.3 eV from the measured one on average and up to 1.1 eV off; no alloy or metallic compound was checked, and of magnetic compounds only two oxides, whose O vacancies were 0.3 and 0.9 eV too high."}, "notes": ["An element's sites are numbered in the order in which the structure lists them."], "caution": "Some of these results are doubtful; see the notes after them.", "structure": {"cell": {"a": 11.355, "b": 15.185, "c": 3.867}, "sites": [["In", "4g", 0.0886, 0.1136, 0], ["In", "4g", 0.1845, 0.4791, 0], ["In", "4g", 0.2573, 0.7481, 0], ["In", "4g", 0.3943, 0.1291, 0], ["Se", "4g", 0.0687, 0.3192, 0], ["Se", "4g", 0.1576, 0.9176, 0]], "relaxed_in": "r²SCAN+rVV10", "starting_structure": "a calculated one from the Materials Project"}, "values": {"formation_energy_with_its_atom_put_in_its_element_eV": null, "element_as": null, "change_of_net_moment_muB": null}, "ground_state": {"method": "r²SCAN+rVV10", "program": "dft", "energy_above_hull_meV_per_atom": 124, "magnetic_order": "none"}, "notes_on_the_results": {"notes": ["Another defect let the crystal relax to a form that is 10 meV per atom lower, so the crystal may be unstable, though in a metal so small a gain may come from the sampling of k-points.", "Its energy isn't settled. Of the 51 atoms over 5.2 Å away, it moves 2 by more than the 0.5 Å that is allowed. The largest such move is In's 0.75 Å, so the supercell may be too small for it, or the crystal unstable. In a supercell of 72 atoms that repeats every 11.4 Å, the calculation gave −0.04 eV for the vacancy on In1, against fcc In (space group Fm-3m). The vacancy is set against the supercell relaxed without it, which lies 0.09 eV under the undistorted crystal. A lone vacancy's energy in this crystal may be very different, so nothing here counts as a value. A learned potential (PET-OMat) finds the crystal itself ready to distort, as DFT does, so DFT started from the undistorted crystal. Other minima weren't looked for, and one may be lower.", "The remaining notes are on the crystal's structure and ground state.", "Another structure of this formula, one from Alexandria in space group P-3m1, lies 75 meV per atom below the crystal."]}, "run_times": {"this_property": ["The learned potential PET-OMat, relaxations of a supercell with a vacancy (71 atoms, 4 defect positions): 2.4 min on 16 vCPUs (AMD EPYC).", "r²SCAN+rVV10 relaxation in a fixed cell, 5 runs (8 k-points): from 81 s (72 atoms, 5 steps) to 4.3 min (71 atoms, 17 steps) on 16 vCPUs (AMD EPYC), summing to 13 min.", "r²SCAN+rVV10 single point, 3 runs: from 33 s (24 atoms, 216 k-points) to 4.7 min (72 atoms, 72 k-points) on 16 vCPUs (AMD EPYC), summing to 9.9 min.", "r²SCAN+rVV10 single point (24 atoms, 24 k-points): 35 s on 4 vCPUs (AMD EPYC).", "Together these used 6.7 vCPU-hours.", "Its runs, timed or not, include those on the perfect crystal, but not any shared ones behind its element's energy."]}}